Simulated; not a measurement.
{"series": "Hyperfine couplings: single H atoms in oxygen vacancies in amorphous In–Ga–Zn oxides with In:Zn = 1:1", "what_changes": "Ga's share of the cations, and the rate of cooling where the members' names differ in it", "about": "These values are gathered from the members' own records, and the series may have further members that aren't given here. A pair of members is compared in the methods that have both. The methods disagree on it if two put it in opposite orders, each by more than any stated margin, and it's otherwise too close to tell if one is within that margin. Signs are counted likewise. A percentage is null where the mean size is within the margin. Agreement between methods doesn't show that they're right.", "quantities": [{"quantity": "the mean over a film of the standard deviation of the whole ESR pattern at charge 0 (with one electron trapped on metals), in mT", "methods_and_checks": ["Plane-wave PAW DFT in VASP 6.6.1, with the potentials In_d, Ga_d_GW, Zn, O and H, at 450 eV, in a periodic amorphous cell of about 72 metal atoms, made self-consistent at the one k-point (¼, ¼, ¼). Each run begins with a rough one in PBEsol, which in a charged cell gives a BRMIX warning, as it starts from neutral atoms. Every run is a single point at a structure that r²SCAN relaxed in our DFT code, in a cell that a learned potential had quenched. A defect's structure is a minimum from a search about one site. It needn't be the lowest there, nor its charge the stable one. The cell has one defect for about 100 O, and a uniform background cancels any charge. Its O are matched to the perfect film's by the least movement, which also names any vacant site, and a distance from the defect is from the nearest of that site and its H. r²SCAN and LAK are meta-GGAs, and HSE06 is a screened hybrid. A hyperfine coupling, as ESR or ENDOR sees it, is between the cell's one unpaired electron and a nucleus, with the atoms at rest, scalar relativity and no spin–orbit coupling. It has an isotropic (Fermi contact) part and a dipolar one, and its principal values include both. The core's polarisation is included for O, and left out for the metals. The nuclear g-factors are 5.586 for ¹H, −0.758 for ¹⁷O, 1.231 for ¹¹⁵In, 1.344 for ⁶⁹Ga and 0.350 for ⁶⁷Zn, from PySCF's table. An atom's spin is that within its own sphere, so the atoms' spins add up to less than one, and H's small sphere holds only about 37% of a neutral H atom's. The spread is the share of the atoms over which the spin lies, by the participation ratio of their spins' sizes. The pattern's standard deviation is that in field of all the ESR lines together, resolved splittings included, from the couplings of all the cell's In, Ga and H, taken as those isotopes, over all directions, at a g of 2 and in a much greater field. It isn't one line's width, and where one nucleus gives most of it, ESR may see separate lines. In, Ga and Zn count as bonded to O within 2.65, 2.35 and 2.5 Å, and to H within 2.45, 2.2 and 2.25, and H to O within 1.3. Such a form is almost never the stable one, and many sites have none. Of about 2,100, 99% lay over the mean of the two neighbouring charges in HSE06, and a neutral H atom by 1.7 to 3.2 eV. In eight small radicals in r²SCAN, each element's largest principal values were on average within 3% of those of PySCF with all electrons. In another, whose spin lies in a p orbital of O, r²SCAN's isotropic part there was 50% too large, and HSE06's 4%. At a Zn with spin in its d shell, the core's term that is left out can exceed the isotropic coupling. In six defects' cells in r²SCAN, four k-points moved the largest isotropic coupling by at most 3%, though in three the gap closed, so a larger cell, which wasn't tried, might not hold the electron so. LAK's and HSE06's values are at r²SCAN's structure, and would differ at their own. No second code has repeated a film. Against the largest principal values at ten nuclei, of interstitial Zn in ZnSe, H in CaF₂, muonium in MgO and the radicals ZnH, GaO and InO, HSE06's median miss was 5%, with eight within 30%, which passes our bars of 15% and three quarters. r²SCAN's was 5%, and LAK's 6%. But the only Ga and In among them, in GaO and InO, were 46 and 68% too small in HSE06, 30 and 44% in r²SCAN, and 10 and 12% in LAK. We found no measured coupling of a vacancy, or in a film. Sites with no such form, which can be most of them, give no value. Two sites that lead to one form count once, and a quantity is over those that have it in all its methods. The methods share their atoms, so they can agree on a difference that is only the sample's scatter."], "members": [{"member": "In:Ga:Zn = 1:0:1, cooled at 10 K/ps", "note": "Over 6 values, with a standard error of about 103.3. In 3, the form is shallow in r²SCAN, and may ionise in a larger cell. In 1, the form lies over another that a wider search found at its site. In 2, the form is a separate and much higher structure.", "r²SCAN": 287.8, "LAK": 310.6, "HSE06": 311.0}, {"member": "In:Ga:Zn = 2:1:2, cooled at 10 K/ps", "note": "Over 12 values, with a standard error of about 66.9. In 6, the form is shallow in r²SCAN, and may ionise in a larger cell. In 2, the form is a separate and much higher structure. In 3, the form lies over another that a wider search found at its site.", "r²SCAN": 335.5, "LAK": 349.8, "HSE06": 355.7}, {"member": "In:Ga:Zn = 1:1:1, cooled at 10 K/ps", "note": "Over 34 values, with a standard error of about 41.7. In 13, the form lies over another that a wider search found at its site. In 4, the form relaxes to another structure in HSE06. In 24, the form is shallow in r²SCAN, and may ionise in a larger cell. In 5, the form is a separate and much higher structure. In 1, the form relaxes to another structure in HSE06, and ionises.", "r²SCAN": 314.1, "LAK": 324.6, "HSE06": 339.9}, {"member": "In:Ga:Zn = 1:2:1, cooled at 10 K/ps", "note": "Over 21 values, with a standard error of about 52.7. In 8, the form is shallow in r²SCAN, and may ionise in a larger cell. In 5, the form lies over another that a wider search found at its site. In 1, the form is a separate and much higher structure.", "r²SCAN": 307.3, "LAK": 314.1, "HSE06": 324.6}, {"member": "In:Ga:Zn = 1:4:1, cooled at 10 K/ps", "note": "Over 21 values, with a standard error of about 48.4. In 11, the form is shallow in r²SCAN, and may ionise in a larger cell. In 1, the form relaxes to another structure in HSE06. In 2, the form is a separate and much higher structure. In 5, the form lies over another that a wider search found at its site.", "r²SCAN": 208.6, "LAK": 216.6, "HSE06": 221.4}], "agreement": {"margin": 146.1, "all methods": {"on_each_member's_sign": {"agree": 5, "disagree": 0}, "on_each_pair's_order": {"agree": 0, "disagree": 0}}, "LAK against r²SCAN": {"on_each_member's_sign": {"agree": 5, "disagree": 0}, "on_each_pair's_order": {"agree": 0, "disagree": 0}, "mean_difference": 12.5, "mean_absolute_difference_as_percent_of_the_mean_size": 4.3, "mean_absolute_difference_in_changes_between_members_as_percent_of_their_mean_size": null}, "HSE06 against r²SCAN": {"on_each_member's_sign": {"agree": 5, "disagree": 0}, "on_each_pair's_order": {"agree": 0, "disagree": 0}, "mean_difference": 19.9, "mean_absolute_difference_as_percent_of_the_mean_size": 6.8, "mean_absolute_difference_in_changes_between_members_as_percent_of_their_mean_size": null}}}, {"quantity": "the mean over a film of ¹H's isotropic coupling at an H that isn't a hydroxyl's at charge 0 (with one electron trapped on metals), in MHz", "methods_and_checks": ["Plane-wave PAW DFT in VASP 6.6.1, with the potentials In_d, Ga_d_GW, Zn, O and H, at 450 eV, in a periodic amorphous cell of about 72 metal atoms, made self-consistent at the one k-point (¼, ¼, ¼). Each run begins with a rough one in PBEsol, which in a charged cell gives a BRMIX warning, as it starts from neutral atoms. Every run is a single point at a structure that r²SCAN relaxed in our DFT code, in a cell that a learned potential had quenched. A defect's structure is a minimum from a search about one site. It needn't be the lowest there, nor its charge the stable one. The cell has one defect for about 100 O, and a uniform background cancels any charge. Its O are matched to the perfect film's by the least movement, which also names any vacant site, and a distance from the defect is from the nearest of that site and its H. r²SCAN and LAK are meta-GGAs, and HSE06 is a screened hybrid. A hyperfine coupling, as ESR or ENDOR sees it, is between the cell's one unpaired electron and a nucleus, with the atoms at rest, scalar relativity and no spin–orbit coupling. It has an isotropic (Fermi contact) part and a dipolar one, and its principal values include both. The core's polarisation is included for O, and left out for the metals. The nuclear g-factors are 5.586 for ¹H, −0.758 for ¹⁷O, 1.231 for ¹¹⁵In, 1.344 for ⁶⁹Ga and 0.350 for ⁶⁷Zn, from PySCF's table. An atom's spin is that within its own sphere, so the atoms' spins add up to less than one, and H's small sphere holds only about 37% of a neutral H atom's. The spread is the share of the atoms over which the spin lies, by the participation ratio of their spins' sizes. The pattern's standard deviation is that in field of all the ESR lines together, resolved splittings included, from the couplings of all the cell's In, Ga and H, taken as those isotopes, over all directions, at a g of 2 and in a much greater field. It isn't one line's width, and where one nucleus gives most of it, ESR may see separate lines. In, Ga and Zn count as bonded to O within 2.65, 2.35 and 2.5 Å, and to H within 2.45, 2.2 and 2.25, and H to O within 1.3. Such a form is almost never the stable one, and many sites have none. Of about 2,100, 99% lay over the mean of the two neighbouring charges in HSE06, and a neutral H atom by 1.7 to 3.2 eV. In eight small radicals in r²SCAN, each element's largest principal values were on average within 3% of those of PySCF with all electrons. In another, whose spin lies in a p orbital of O, r²SCAN's isotropic part there was 50% too large, and HSE06's 4%. At a Zn with spin in its d shell, the core's term that is left out can exceed the isotropic coupling. In six defects' cells in r²SCAN, four k-points moved the largest isotropic coupling by at most 3%, though in three the gap closed, so a larger cell, which wasn't tried, might not hold the electron so. LAK's and HSE06's values are at r²SCAN's structure, and would differ at their own. No second code has repeated a film. Against the largest principal values at ten nuclei, of interstitial Zn in ZnSe, H in CaF₂, muonium in MgO and the radicals ZnH, GaO and InO, HSE06's median miss was 5%, with eight within 30%, which passes our bars of 15% and three quarters. r²SCAN's was 5%, and LAK's 6%. But the only Ga and In among them, in GaO and InO, were 46 and 68% too small in HSE06, 30 and 44% in r²SCAN, and 10 and 12% in LAK. We found no measured coupling of a vacancy, or in a film. Sites with no such form, which can be most of them, give no value. Two sites that lead to one form count once, and a quantity is over those that have it in all its methods. The methods share their atoms, so they can agree on a difference that is only the sample's scatter."], "members": [{"member": "In:Ga:Zn = 1:0:1, cooled at 10 K/ps", "note": "Over 6 values, with a standard error of about 33. In 3, the form is shallow in r²SCAN, and may ionise in a larger cell. In 1, the form lies over another that a wider search found at its site. In 2, the form is a separate and much higher structure."}, {"member": "In:Ga:Zn = 2:1:2, cooled at 10 K/ps", "note": "Over 12 values, with a standard error of about 11. In 6, the form is shallow in r²SCAN, and may ionise in a larger cell. In 2, the form is a separate and much higher structure. In 3, the form lies over another that a wider search found at its site.", "r²SCAN": 51.0, "LAK": 49.0, "HSE06": 45.0}, {"member": "In:Ga:Zn = 1:1:1, cooled at 10 K/ps", "note": "Over 34 values, with a standard error of about 13. In 13, the form lies over another that a wider search found at its site. In 4, the form relaxes to another structure in HSE06. In 24, the form is shallow in r²SCAN, and may ionise in a larger cell. In 5, the form is a separate and much higher structure. In 1, the form relaxes to another structure in HSE06, and ionises.", "r²SCAN": 78.0, "HSE06": 70.0}, {"member": "In:Ga:Zn = 1:2:1, cooled at 10 K/ps", "note": "Over 21 values, with a standard error of about 9. In 8, the form is shallow in r²SCAN, and may ionise in a larger cell. In 5, the form lies over another that a wider search found at its site. In 1, the form is a separate and much higher structure.", "r²SCAN": 50.0, "LAK": 43.0, "HSE06": 43.0}, {"member": "In:Ga:Zn = 1:4:1, cooled at 10 K/ps", "note": "Over 21 values, with a standard error of about 31. In 11, the form is shallow in r²SCAN, and may ionise in a larger cell. In 1, the form relaxes to another structure in HSE06. In 2, the form is a separate and much higher structure. In 5, the form lies over another that a wider search found at its site.", "r²SCAN": 78.0, "LAK": 71.0, "HSE06": 71.0}]}, {"quantity": "the mean over a film of ¹¹⁵In's isotropic coupling at the metal with the most spin at charge 0 (with one electron trapped on metals), in MHz", "methods_and_checks": ["Plane-wave PAW DFT in VASP 6.6.1, with the potentials In_d, Ga_d_GW, Zn, O and H, at 450 eV, in a periodic amorphous cell of about 72 metal atoms, made self-consistent at the one k-point (¼, ¼, ¼). Each run begins with a rough one in PBEsol, which in a charged cell gives a BRMIX warning, as it starts from neutral atoms. Every run is a single point at a structure that r²SCAN relaxed in our DFT code, in a cell that a learned potential had quenched. A defect's structure is a minimum from a search about one site. It needn't be the lowest there, nor its charge the stable one. The cell has one defect for about 100 O, and a uniform background cancels any charge. Its O are matched to the perfect film's by the least movement, which also names any vacant site, and a distance from the defect is from the nearest of that site and its H. r²SCAN and LAK are meta-GGAs, and HSE06 is a screened hybrid. A hyperfine coupling, as ESR or ENDOR sees it, is between the cell's one unpaired electron and a nucleus, with the atoms at rest, scalar relativity and no spin–orbit coupling. It has an isotropic (Fermi contact) part and a dipolar one, and its principal values include both. The core's polarisation is included for O, and left out for the metals. The nuclear g-factors are 5.586 for ¹H, −0.758 for ¹⁷O, 1.231 for ¹¹⁵In, 1.344 for ⁶⁹Ga and 0.350 for ⁶⁷Zn, from PySCF's table. An atom's spin is that within its own sphere, so the atoms' spins add up to less than one, and H's small sphere holds only about 37% of a neutral H atom's. The spread is the share of the atoms over which the spin lies, by the participation ratio of their spins' sizes. The pattern's standard deviation is that in field of all the ESR lines together, resolved splittings included, from the couplings of all the cell's In, Ga and H, taken as those isotopes, over all directions, at a g of 2 and in a much greater field. It isn't one line's width, and where one nucleus gives most of it, ESR may see separate lines. In, Ga and Zn count as bonded to O within 2.65, 2.35 and 2.5 Å, and to H within 2.45, 2.2 and 2.25, and H to O within 1.3. Such a form is almost never the stable one, and many sites have none. Of about 2,100, 99% lay over the mean of the two neighbouring charges in HSE06, and a neutral H atom by 1.7 to 3.2 eV. In eight small radicals in r²SCAN, each element's largest principal values were on average within 3% of those of PySCF with all electrons. In another, whose spin lies in a p orbital of O, r²SCAN's isotropic part there was 50% too large, and HSE06's 4%. At a Zn with spin in its d shell, the core's term that is left out can exceed the isotropic coupling. In six defects' cells in r²SCAN, four k-points moved the largest isotropic coupling by at most 3%, though in three the gap closed, so a larger cell, which wasn't tried, might not hold the electron so. LAK's and HSE06's values are at r²SCAN's structure, and would differ at their own. No second code has repeated a film. Against the largest principal values at ten nuclei, of interstitial Zn in ZnSe, H in CaF₂, muonium in MgO and the radicals ZnH, GaO and InO, HSE06's median miss was 5%, with eight within 30%, which passes our bars of 15% and three quarters. r²SCAN's was 5%, and LAK's 6%. But the only Ga and In among them, in GaO and InO, were 46 and 68% too small in HSE06, 30 and 44% in r²SCAN, and 10 and 12% in LAK. We found no measured coupling of a vacancy, or in a film. Sites with no such form, which can be most of them, give no value. Two sites that lead to one form count once, and a quantity is over those that have it in all its methods. The methods share their atoms, so they can agree on a difference that is only the sample's scatter."], "members": [{"member": "In:Ga:Zn = 1:0:1, cooled at 10 K/ps", "note": "Over 5 values, with a standard error of about 1007. In 3, the form is shallow in r²SCAN, and may ionise in a larger cell. In 1, the form lies over another that a wider search found at its site. In 1, the form is a separate and much higher structure.", "r²SCAN": 3348.0, "LAK": 3618.0, "HSE06": 3620.0}, {"member": "In:Ga:Zn = 2:1:2, cooled at 10 K/ps", "note": "Over 8 values, with a standard error of about 668. In 3, the form is shallow in r²SCAN, and may ionise in a larger cell. In 2, the form lies over another that a wider search found at its site. In 1, the form is a separate and much higher structure.", "r²SCAN": 4352.0, "LAK": 4522.0, "HSE06": 4622.0}, {"member": "In:Ga:Zn = 1:1:1, cooled at 10 K/ps", "note": "Over 21 values, with a standard error of about 419. In 16, the form is shallow in r²SCAN, and may ionise in a larger cell. In 8, the form lies over another that a wider search found at its site. In 3, the form is a separate and much higher structure. In 3, the form relaxes to another structure in HSE06. In 1, the form relaxes to another structure in HSE06, and ionises.", "r²SCAN": 4369.0, "LAK": 4527.0, "HSE06": 4753.0}, {"member": "In:Ga:Zn = 1:2:1, cooled at 10 K/ps", "note": "Over 10 values, with a standard error of about 732. In 3, the form is shallow in r²SCAN, and may ionise in a larger cell. In 2, the form lies over another that a wider search found at its site.", "r²SCAN": 4690.0, "LAK": 4839.0, "HSE06": 4971.0}, {"member": "In:Ga:Zn = 1:4:1, cooled at 10 K/ps", "note": "Over 4 values, with a standard error of about 505. In 3, the form is shallow in r²SCAN, and may ionise in a larger cell. In 1, the form relaxes to another structure in HSE06. In 2, the form lies over another that a wider search found at its site.", "r²SCAN": 6030.0, "LAK": 6353.0, "HSE06": 6531.0}], "agreement": {"margin": 1423.0, "all methods": {"on_each_member's_sign": {"agree": 5, "disagree": 0}, "on_each_pair's_order": {"agree": 3, "disagree": 0, "too_close_to_tell": 7}}, "LAK against r²SCAN": {"on_each_member's_sign": {"agree": 5, "disagree": 0}, "on_each_pair's_order": {"agree": 3, "disagree": 0, "too_close_to_tell": 7}, "mean_difference": 214.0, "mean_absolute_difference_as_percent_of_the_mean_size": 4.7, "mean_absolute_difference_in_changes_between_members_as_percent_of_their_mean_size": null}, "HSE06 against r²SCAN": {"on_each_member's_sign": {"agree": 5, "disagree": 0}, "on_each_pair's_order": {"agree": 3, "disagree": 0, "too_close_to_tell": 7}, "mean_difference": 342.0, "mean_absolute_difference_as_percent_of_the_mean_size": 7.5, "mean_absolute_difference_in_changes_between_members_as_percent_of_their_mean_size": null}}}, {"quantity": "the mean over a film of ⁶⁹Ga's isotropic coupling at the metal with the most spin at charge 0 (with one electron trapped on metals), in MHz", "methods_and_checks": ["Plane-wave PAW DFT in VASP 6.6.1, with the potentials In_d, Ga_d_GW, Zn, O and H, at 450 eV, in a periodic amorphous cell of about 72 metal atoms, made self-consistent at the one k-point (¼, ¼, ¼). Each run begins with a rough one in PBEsol, which in a charged cell gives a BRMIX warning, as it starts from neutral atoms. Every run is a single point at a structure that r²SCAN relaxed in our DFT code, in a cell that a learned potential had quenched. A defect's structure is a minimum from a search about one site. It needn't be the lowest there, nor its charge the stable one. The cell has one defect for about 100 O, and a uniform background cancels any charge. Its O are matched to the perfect film's by the least movement, which also names any vacant site, and a distance from the defect is from the nearest of that site and its H. r²SCAN and LAK are meta-GGAs, and HSE06 is a screened hybrid. A hyperfine coupling, as ESR or ENDOR sees it, is between the cell's one unpaired electron and a nucleus, with the atoms at rest, scalar relativity and no spin–orbit coupling. It has an isotropic (Fermi contact) part and a dipolar one, and its principal values include both. The core's polarisation is included for O, and left out for the metals. The nuclear g-factors are 5.586 for ¹H, −0.758 for ¹⁷O, 1.231 for ¹¹⁵In, 1.344 for ⁶⁹Ga and 0.350 for ⁶⁷Zn, from PySCF's table. An atom's spin is that within its own sphere, so the atoms' spins add up to less than one, and H's small sphere holds only about 37% of a neutral H atom's. The spread is the share of the atoms over which the spin lies, by the participation ratio of their spins' sizes. The pattern's standard deviation is that in field of all the ESR lines together, resolved splittings included, from the couplings of all the cell's In, Ga and H, taken as those isotopes, over all directions, at a g of 2 and in a much greater field. It isn't one line's width, and where one nucleus gives most of it, ESR may see separate lines. In, Ga and Zn count as bonded to O within 2.65, 2.35 and 2.5 Å, and to H within 2.45, 2.2 and 2.25, and H to O within 1.3. Such a form is almost never the stable one, and many sites have none. Of about 2,100, 99% lay over the mean of the two neighbouring charges in HSE06, and a neutral H atom by 1.7 to 3.2 eV. In eight small radicals in r²SCAN, each element's largest principal values were on average within 3% of those of PySCF with all electrons. In another, whose spin lies in a p orbital of O, r²SCAN's isotropic part there was 50% too large, and HSE06's 4%. At a Zn with spin in its d shell, the core's term that is left out can exceed the isotropic coupling. In six defects' cells in r²SCAN, four k-points moved the largest isotropic coupling by at most 3%, though in three the gap closed, so a larger cell, which wasn't tried, might not hold the electron so. LAK's and HSE06's values are at r²SCAN's structure, and would differ at their own. No second code has repeated a film. Against the largest principal values at ten nuclei, of interstitial Zn in ZnSe, H in CaF₂, muonium in MgO and the radicals ZnH, GaO and InO, HSE06's median miss was 5%, with eight within 30%, which passes our bars of 15% and three quarters. r²SCAN's was 5%, and LAK's 6%. But the only Ga and In among them, in GaO and InO, were 46 and 68% too small in HSE06, 30 and 44% in r²SCAN, and 10 and 12% in LAK. We found no measured coupling of a vacancy, or in a film. Sites with no such form, which can be most of them, give no value. Two sites that lead to one form count once, and a quantity is over those that have it in all its methods. The methods share their atoms, so they can agree on a difference that is only the sample's scatter."], "members": [{"member": "In:Ga:Zn = 2:1:2, cooled at 10 K/ps", "note": "Over 4 values, with a standard error of about 468. In 3, the form is shallow in r²SCAN, and may ionise in a larger cell. In 1, the form is a separate and much higher structure. In 1, the form lies over another that a wider search found at its site.", "r²SCAN": 2586.0, "LAK": 2819.0, "HSE06": 2731.0}, {"member": "In:Ga:Zn = 1:1:1, cooled at 10 K/ps", "note": "Over 9 values, with a standard error of about 281. In 2, the form lies over another that a wider search found at its site. In 1, the form relaxes to another structure in HSE06. In 7, the form is shallow in r²SCAN, and may ionise in a larger cell. In 1, the form is a separate and much higher structure.", "r²SCAN": 2448.0, "LAK": 2609.0, "HSE06": 2558.0}, {"member": "In:Ga:Zn = 1:2:1, cooled at 10 K/ps", "note": "Over 11 values, with a standard error of about 314. In 5, the form is shallow in r²SCAN, and may ionise in a larger cell. In 3, the form lies over another that a wider search found at its site. In 1, the form is a separate and much higher structure.", "r²SCAN": 2265.0, "LAK": 2386.0, "HSE06": 2340.0}, {"member": "In:Ga:Zn = 1:4:1, cooled at 10 K/ps", "note": "Over 17 values, with a standard error of about 219. In 8, the form is shallow in r²SCAN, and may ionise in a larger cell. In 2, the form is a separate and much higher structure. In 3, the form lies over another that a wider search found at its site.", "r²SCAN": 2431.0, "LAK": 2542.0, "HSE06": 2511.0}], "agreement": {"margin": 662.0, "all methods": {"on_each_member's_sign": {"agree": 4, "disagree": 0}, "on_each_pair's_order": {"agree": 0, "disagree": 0, "too_close_to_tell": 6}}, "LAK against r²SCAN": {"on_each_member's_sign": {"agree": 4, "disagree": 0}, "on_each_pair's_order": {"agree": 0, "disagree": 0, "too_close_to_tell": 6}, "mean_difference": 156.0, "mean_absolute_difference_as_percent_of_the_mean_size": 6.4, "mean_absolute_difference_in_changes_between_members_as_percent_of_their_mean_size": null}, "HSE06 against r²SCAN": {"on_each_member's_sign": {"agree": 4, "disagree": 0}, "on_each_pair's_order": {"agree": 0, "disagree": 0, "too_close_to_tell": 6}, "mean_difference": 102.0, "mean_absolute_difference_as_percent_of_the_mean_size": 4.2, "mean_absolute_difference_in_changes_between_members_as_percent_of_their_mean_size": null}}}]}